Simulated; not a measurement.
{"formula": "Ba2Pt3O8", "space_group": "R-3m", "property": "phonon spectrum", "method": {"name": "harmonic phonons by finite displacements in r²SCAN", "program": "The DFT code for the forces and phonopy 4.13 for the interpolation, with our own scripts for the force constants and sums", "known_error": "In our tests of r²SCAN on insulators without moments, the highest optical frequency at Γ, without any longitudinal shift, was typically 1.3% from the measured one (91 crystals) and the entropy at 298 K 1.2% (62), with nine in ten within about 6 and 4%, but one soft polar mode was 30% too low."}, "notes": ["The force constants are from frozen waves at 4 distinct wavevectors, on a superlattice that is at least 12 Å across.", "The LO–TO splitting is from Born charges and ε∞ found by perturbation theory with r²SCAN.", "The optical frequencies at Γ are without the shift of the longitudinal modes.", "The sums over the modes are given whether or not the crystal survives to each temperature, and leave out anharmonicity and thermal expansion.", "An instability between the calculated wavevectors could be missed, as could a weak one to a uniform strain.", "The Debye temperature is that of a Debye spectrum with the same mean frequency, and can lie far from the usual one, which rests on the sound waves.", "Wavevectors q are in the reciprocal axes of the conventional cell.", "The values leave out spin–orbit coupling."], "caution": "Some of these results are doubtful; see the notes after them.", "structure": {"cell": {"a": 6.393, "c": 17.169}, "sites": [["Ba", "6c", 0, 0, 0.3576], ["Pt", "9d", 0.5, 0, 0.5], ["O", "6c", 0, 0, 0.112], ["O", "18h", 0.1458, 0.8542, 0.2274]], "relaxed_in": "r²SCAN", "starting_structure": "a calculated one, made by putting other elements into a structure from the Materials Project or the Crystallography Open Database and relaxing it with the learned potential PET-OMat"}, "values": {"has_imaginary_modes": false, "highest_frequency_cm-1": 654, "optical_frequencies_at_gamma_cm-1": [103, 109, 109, 125, 126, 126, 136, 148, 148, 223, 223, 232, 232, 277, 338, 348, 348, 397, 441, 473, 473, 476, 483, 483, 491, 491, 547, 550, 550, 551, 572, 572, 594, 594, 603, 613], "highest_longitudinal_frequency_at_gamma_cm-1": 654, "frequencies_at_zone_boundary_cm-1": {"q = (0, 1/2, 1)": [37, 62, 67, 95, 98, 105, 115, 124, 130, 141, 162, 165, 185, 187, 244, 254, 284, 308, 347, 356, 377, 435, 455, 481, 483, 504, 513, 515, 519, 529, 546, 549, 553, 585, 594, 599, 603, 610, 618], "q = (0, 0, 3/2)": [46, 46, 75, 75, 92, 96, 114, 114, 126, 147, 155, 155, 220, 220, 234, 234, 274, 352, 352, 374, 384, 438, 469, 469, 479, 484, 484, 489, 489, 545, 553, 553, 559, 572, 572, 591, 591, 617, 654], "q = (1/2, 0, 1/2)": [68, 69, 72, 75, 95, 107, 115, 117, 130, 152, 159, 160, 185, 187, 246, 255, 286, 301, 345, 364, 374, 437, 459, 482, 484, 506, 512, 516, 520, 528, 534, 554, 564, 583, 584, 593, 601, 612, 617]}, "dispersion_cm-1": {"(ζ, 0, 0)": {"ζ = 0": [0, 0, 0, 103, 109, 116, 125, 126, 126, 136, 148, 148, 223, 223, 232, 236, 277, 338, 348, 349, 397, 441, 473, 473, 476, 483, 483, 491, 547, 550, 550, 551, 567, 572, 572, 594, 603, 613, 621], "ζ = 3/4*": [53, 57, 77, 87, 90, 101, 111, 115, 137, 137, 145, 153, 215, 217, 240, 245, 262, 337, 350, 359, 383, 446, 450, 469, 481, 496, 505, 508, 525, 536, 537, 552, 552, 575, 584, 596, 599, 614, 632], "ζ = 3/2": [37, 62, 67, 95, 98, 105, 115, 124, 130, 141, 162, 165, 185, 187, 244, 254, 284, 308, 347, 356, 377, 435, 455, 481, 483, 504, 513, 515, 519, 529, 546, 549, 553, 585, 594, 599, 603, 610, 618]}, "(ζ, ζ, 0)": {"ζ = 0": [0, 0, 0, 103, 109, 116, 125, 126, 126, 136, 148, 148, 223, 223, 232, 236, 277, 338, 348, 349, 397, 441, 473, 473, 476, 483, 483, 491, 547, 550, 550, 551, 567, 572, 572, 594, 603, 613, 621], "ζ = 1/3*": [60, 68, 69, 90, 96, 108, 117, 131, 135, 140, 143, 150, 179, 227, 228, 258, 290, 292, 345, 366, 368, 435, 479, 480, 494, 494, 511, 511, 514, 537, 542, 546, 566, 582, 585, 591, 606, 606, 619], "ζ = 1/2": [37, 62, 67, 95, 98, 105, 115, 124, 130, 141, 162, 165, 185, 187, 244, 254, 284, 308, 347, 356, 377, 435, 455, 481, 483, 504, 513, 515, 519, 529, 546, 549, 553, 585, 594, 599, 603, 610, 618]}, "(0, 0, ζ)": {"ζ = 0": [0, 0, 0, 103, 109, 109, 125, 126, 126, 148, 148, 181, 223, 223, 232, 232, 277, 338, 348, 348, 408, 441, 473, 473, 476, 483, 483, 491, 491, 547, 550, 550, 556, 572, 572, 594, 594, 613, 654], "ζ = 3/4*": [24, 24, 60, 95, 95, 98, 120, 120, 125, 152, 152, 168, 221, 221, 234, 234, 275, 350, 350, 353, 400, 440, 471, 471, 477, 484, 484, 490, 490, 546, 551, 551, 557, 572, 572, 593, 593, 615, 654], "ζ = 3/2": [46, 46, 75, 75, 92, 96, 114, 114, 126, 147, 155, 155, 220, 220, 234, 234, 274, 352, 352, 374, 384, 438, 469, 469, 479, 484, 484, 489, 489, 545, 553, 553, 559, 572, 572, 591, 591, 617, 654]}}, "density_of_states": {"bin_width_cm-1": 40, "percent_of_modes": [1, 6, 12, 11, 3, 5, 6, 2, 5, 4, 1, 6, 11, 12, 9, 7, 0]}, "mean_frequency_cm-1": 347, "mean_frequency_by_element_cm-1": {"Ba": 112, "Pt": 192, "O": 464}, "debye_temperature_of_the_mean_frequency_K": 666, "widest_gap_cm-1": 27, "branch_groups": [{"branches": 21, "range_cm-1": [0, 408], "kinetic_energy_percent": {"Pt": 38, "O": 33, "Ba": 28}}, {"branches": 18, "range_cm-1": [435, 654], "kinetic_energy_percent": {"O": 95}}], "zero_point_energy_meV_per_atom": 64.5, "vibrational_free_energy_meV_per_atom": {"50 K": 64, "100 K": 62, "200 K": 51, "298 K": 33, "600 K": -59, "1000 K": -237}, "vibrational_entropy_J_per_K_mol_atoms": {"50 K": 2.2, "100 K": 6.4, "200 K": 14.4, "298 K": 21.3, "600 K": 36.3, "1000 K": 48.5}, "isochoric_heat_capacity_J_per_K_mol_atoms": {"50 K": 4.0, "100 K": 8.4, "200 K": 15.2, "298 K": 19.2, "600 K": 23.2, "1000 K": 24.3}, "isochoric_specific_heat_at_298_K_J_per_g_K": 0.252, "mean_on_site_force_constant_N_per_m": {"Ba": 124, "Pt": 616, "O": 220}, "rms_displacement_along_one_axis_at_298_K_Å": null, "rms_displacement_along_one_axis_at_0_K_Å": null, "rms_displacement_by_axis_at_298_K_Å": null}, "ground_state": {"method": "r²SCAN", "program": "dft", "energy_above_hull_meV_per_atom": 60, "magnetic_order": "none"}, "notes_on_the_results": {"notes": ["No mode is imaginary at the wavevectors that were calculated. Between them the interpolation dips to 7i cm⁻¹ in a few modes, which is probably its own error.", "The zone's boundary is listed only where a wave doubles the cell. The softest mode there has 43% of its kinetic energy on Pt, 43% on Ba and 14% on O, and moves the atoms mostly perpendicular to c.", "The displacements are unsettled and may be far off, and the sums at 50 to 200 K are less sure than the rest, since they rest on the longest waves, which the interpolation makes too soft.", "The dispersion's lines are in the reciprocal axes of the conventional cell, and run from Γ up to the wave that doubles the primitive cell. A point with * is interpolated, which is least sure for the lowest branches, and can make a real mode imaginary. At ζ = 0 the longitudinal modes have their shift for that direction. Here the interpolation may well make the lowest modes too soft.", "The remaining notes are on the crystal's structure and ground state.", "Another structure of this formula, one from Alexandria in space group C2/m, lies 25 meV per atom below the crystal.", "In our tests on compounds of Rh, Ir, Pd, Pt or Au with oxygen or a halogen, so narrow a gap in r²SCAN was typically 45 to 65% narrower than HSE06's, which may itself be too wide."]}, "run_times": {"this_property": ["r²SCAN single point (13 atoms, 400 k-points): 29 s on 4 vCPUs (Intel Xeon).", "r²SCAN single point, 42 runs: from 18 s (13 atoms, 400 k-points) to 2.5 min (26 atoms, 200 k-points) on 16 vCPUs, summing to 49 min.", "r²SCAN DFPT permittivity and Born charges with their ground state (13 atoms, 6×6×6 k-mesh, further k-points of its own for the field's response): 33 s on 16 vCPUs (Intel Xeon).", "phonopy, phonon spectrum and thermal properties from given force constants (13 atoms): 4 s on 4 vCPUs (AMD EPYC).", "phonopy, phonon density of states from given force constants (13 atoms): 2 s on 4 vCPUs (AMD EPYC).", "phonopy, phonon dispersion from given force constants (13 atoms): 2 s on 4 vCPUs (AMD EPYC).", "Together these used 13 vCPU-hours."]}}